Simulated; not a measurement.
{"step": "CH3OH* → CH2OH* + H*", "covered_by": "Cl*, 6 in the cell, or 5.6 a nm²", "face": "Rh(211)", "about": "Part of a network of reactions for the thermal atomic layer deposition of Rh on itself. The slab was cut from the crystal at rev-vdW-DF2's lattice (a = 3.811 Å), and is 8.4 Å thick, with its lowest 50% of atoms held. It has (111) terraces three atoms wide, between (100) steps. In rev-vdW-DF2's tests of this slab with Cl, CO and an adatom, a finer k-mesh than the energies' moved an energy of adsorption by up to 0.02 eV (1.3%), a wider cell (where the site was the same) by 0.006 eV (0.4%), and more held layers by 0.03 eV (1.7%), where the percentages are of those energies' mean size. The clean slab has no moment in rev-vdW-DF2, but r²SCAN+rVV10 has a magnetic state that is 2 meV an atom lower, which isn't used.", "method": "Plane-wave PAW DFT in our DFT code. rev-vdW-DF2 made the structures and vibrations, from starts that learned potentials proposed, and r²SCAN+rVV10, optB88-vdW and RPBE are single points on those structures. optB88-vdW is close kin to rev-vdW-DF2, so their agreement shows little. RPBE has no dispersion, so it binds large fragments too weakly, to the slab and to each other. A star marks what is adsorbed. Energies are electronic, with no zero-point energy unless they say so. PET-MAD ran with D3 dispersion. The slab is Rh72, with its lowest 36 atoms held, in a cell of 1.07 nm² by 25 Å, with a dipole correction. Its k-mesh is 2×2 shifted for structures and 3×3 for energies, which are extrapolated from a Gaussian smearing of 0.2 eV. Each energy had a search for lower electronic states. rev-vdW-DF2's also tested for a magnet, and the other methods have spin only where it found one. In a bond or a structure the slab's atoms are marked (s) and the layer's (l), and z is from the slab's highest atom under the layer alone. Atoms count as bonded within 1.22 times the sum of their covalent radii plus 0.1 Å, and hollows of different stacking aren't told apart. Wavenumbers are with the slab held still, so by the reduced mass the stretch of a bond to one of its atoms is too low, by up to about half where that atom is much the lighter. The layer is held still too, so the stretch of a heavy atom's bond to one of its light atoms can be several times too low. The layer's copies are spectators, and whatever the equation names is added to them. Every structure has that same count, which stay whole on the slab but are arranged anew, and its energy is taken against the layer alone, as its own search arranged it, which needn't be the lowest way. What is added can squeeze the spectators into the rest of a small cell, which can cost more than on a wide face at this coverage. Only a metal atom that is added, bare or in a complex, may bond to spectators, and not if one of its ligands is their like. Any other bond to one counts as another species, and so as another step. Whether such a layer would form, or last at a process's temperature, isn't tested here. Each reactant and product is at its lowest found, in a cell of its own with the whole layer.", "the_layer_alone_in_rev-vdW-DF2": {"copies_by_their_bonds": {"Cl to 3 Rh": 3, "Cl to 2 Rh": 3}}, "search": "The learned potential PET-MAD began 18 scans and 40 guesses with the bonds half made, tried tops in 64 further arrangements of the spectators, and refined the lowest. DFT tried 3 of its lowest paths, and a lower one may exist. Moves between sites, of the spectators too, are taken to be faster than the step.", "known_errors": ["Against 15 barriers of small molecules on Ru, Rh, Ir and NiAl, derived from measurements (three are those of functionals that match molecular beams, one of them RPBE), the mean absolute error was 0.41 eV (46% of the mean size) in rev-vdW-DF2, 0.50 (55%) in r²SCAN+rVV10, 0.35 (39%) in optB88-vdW and 0.16 (18%) in RPBE. On average rev-vdW-DF2 put the 7 from the gas 0.56 eV (77%) too low, the 5 splittings on the surface 0.29 eV (31%) too low and the 3 recombinations 0.28 eV (22%) too high. In rev-vdW-DF2, 29 differences between them of over 0.2 eV (0.87 on average) were 58% off, and 86% had the right sign. So rev-vdW-DF2 missed our pass mark (0.2 eV and 25%, with differences under 50% off and 85% right in sign). RPBE met it. Trends between faces are barely tested. No measured case had a halogen, a precursor or a large ligand, or was on Mo or a silicide.", "That check is of clean faces. Among spectators only two values were checked, water's binding among O on Ru and CO's barrier to burning among O on Rh (with 0.44 of a layer, against the measured 0.5), and the mean absolute error was 0.18 eV (20% of the mean size) in rev-vdW-DF2, 0.33 (37%) in r²SCAN+rVV10, 0.18 (21%) in optB88-vdW and 0.27 (30%) in RPBE. These are too few for a pass.", "A lower arrangement may exist. A fragment that is no step's reactant has seldom had such a start.", "Of 161 random states and tops on covered faces, a search twice as long from another seed found one lower by over 0.1 eV for 29 (18%), by 1.12 eV at most, and only a higher one for 25. It found one for 1 of the 2 that had none.", "In 14 random cases with no spin in the narrower cells, VASP's r²SCAN+rVV10 gave the saddles' heights over their two ends within 0.008 eV of this program's on average (1.0% of their mean size), and 0.04 eV at worst."], "outcome": "The top is a saddle that was converged on DFT's forces, with a negative curvature along its mode. DFT relaxations from its two sides gave the structures before and after it. Those could stop at 0.05 eV/Å, so either may be a shelf and no true minimum.", "top_above_the_reactants_eV": {"covered": {"rev-vdW-DF2": 0.78, "r²SCAN+rVV10": 0.81, "optB88-vdW": 0.91, "RPBE": 0.92, "range": "0.14 eV, 16% of their mean size (0.13 eV without RPBE)"}, "clean": {"rev-vdW-DF2": 0.46, "r²SCAN+rVV10": 0.42, "optB88-vdW": 0.57, "RPBE": 0.68}}, "top_above_the_free_molecule_eV": {"covered": {"rev-vdW-DF2": 0.04, "r²SCAN+rVV10": -0.13, "optB88-vdW": 0.07, "RPBE": 0.95, "range": "1.08 eV, 363% of their mean size (0.20 eV without RPBE)", "signs": "differ"}, "clean": {"rev-vdW-DF2": -0.36, "r²SCAN+rVV10": -0.57, "optB88-vdW": -0.28, "RPBE": 0.48}}, "top_above_the_products_eV": {"covered": {"rev-vdW-DF2": 0.57, "r²SCAN+rVV10": 0.62, "optB88-vdW": 0.61, "RPBE": 0.5, "range": "0.12 eV, 21% of their mean size (0.05 eV without RPBE)"}, "clean": {"rev-vdW-DF2": 0.81, "r²SCAN+rVV10": 0.86, "optB88-vdW": 0.85, "RPBE": 0.84}}, "reaction_energy_eV": {"covered": {"rev-vdW-DF2": 0.21, "r²SCAN+rVV10": 0.19, "optB88-vdW": 0.29, "RPBE": 0.41, "range": "0.22 eV, 80% of their mean size (0.10 eV without RPBE)", "signs": "agree"}, "clean": {"rev-vdW-DF2": -0.35, "r²SCAN+rVV10": -0.45, "optB88-vdW": -0.28, "RPBE": -0.16}}, "rise_of_the_top_from_the_clean_face_eV": {"rev-vdW-DF2": 0.4, "r²SCAN+rVV10": 0.44, "optB88-vdW": 0.35, "RPBE": 0.47, "range": "0.12 eV, 29% of their mean size (0.09 eV without RPBE)", "signs": "agree"}, "rates": {"about": "By transition-state theory, at kT/h over the highest in free energy of the top and the two sides, with no tunnelling, diffusion or count of equivalent paths. Where two fragments meet, a constant is per site, and is to be multiplied by both coverages. The adsorbate's atoms vibrate harmonically on a rigid slab, with imaginary modes and those under 50 cm⁻¹ raised to that, which understates the entropy of what is loosely bound. They leave out the layer's own vibrations and the entropy of its arrangements.", "°C": [200, 300, 400], "forward": {"rev-vdW-DF2_zero_point_change_to_the_top_eV": -0.17, "rev-vdW-DF2_prefactor_over_the_top_at_300_°C_per_s": "2.9e+12", "log10_rate_constant_per_s": {"rev-vdW-DF2": [5.9, 7.1, 7.9], "r²SCAN+rVV10": [5.6, 6.8, 7.7], "optB88-vdW": [4.6, 6.0, 7.0], "RPBE": [4.5, 5.9, 6.9], "range": [1.4, 1.2, 1.0], "range_without_RPBE": [1.3, 1.1, 0.9]}}, "backward": {"rev-vdW-DF2_zero_point_change_to_the_top_eV": -0.04, "rev-vdW-DF2_prefactor_over_the_top_at_300_°C_per_s": "4.7e+13", "log10_rate_constant_per_s": {"rev-vdW-DF2": [7.9, 9.0, 9.8], "r²SCAN+rVV10": [7.3, 8.5, 9.3], "optB88-vdW": [7.4, 8.6, 9.4], "RPBE": [8.6, 9.6, 10.2], "range": [1.3, 1.1, 0.9], "range_without_RPBE": [0.6, 0.5, 0.5]}}, "from_the_gas": {"about": "Of an ideal gas that is trapped at every collision, and then either leaves or takes this step, on 15 sites a nm². It assumes a free way to where the path begins, which may be a ready hole in the layer, so the real chance may be orders of magnitude lower.", "collisions_per_site_and_s_at_10_Pa": [14000.0, 13000.0, 12000.0], "log10_chance_per_collision_if_the_way_in_is_free": {"rev-vdW-DF2": [-3.4, -3.3, -3.3], "r²SCAN+rVV10": [-1.6, -1.9, -2.1], "optB88-vdW": [-3.7, -3.6, -3.5], "RPBE": [-13.1, -11.4, -10.1], "range": [11.5, 9.5, 8.0], "range_without_RPBE": [2.1, 1.7, 1.4]}}}, "in_rev-vdW-DF2": {"apart": {"CH3OH*": "O to 1 Rh", "CH2OH*": "C to 1 Rh; O to 1 Rh", "H*": "H to 2 Rh"}, "along_the_path": {"before": {"eV_against_the_top_on_the_structures_mesh": -0.45, "parting_C1–H4_Å": 1.16, "bonded": "H to 1 Rh"}, "top": {"eV_against_the_top_on_the_structures_mesh": 0.0, "parting_C1–H4_Å": 1.56, "bonded": "C to 1 Rh; H to 1 Rh"}, "after": {"eV_against_the_top_on_the_structures_mesh": -0.38, "parting_C1–H4_Å": 2.34, "bonded": "C to 1 Rh; H to 3 Rh"}}, "at_the_top": {"bonds_to_the_slab_Å": {"C1–Rh(s)": [2.37], "H4–Rh(s)": [1.67]}, "own_bonds_Å": {"C1–H2": 1.09, "C1–H3": 1.1, "C1–O5": 1.36, "O5–H6": 0.98}, "bader_charge_e": 0.13, "bader_charges_e": {"C1": 0.48, "H2": 0.08, "H3": 0.07, "H4": -0.01, "O5": -1.07, "H6": 0.57}, "work_function_eV": {"the_layer_alone": 5.68, "with_it": 5.56}, "wavenumbers_cm-1": "856i 109 115 137 158 296 522 583 752 1061 1099 1186 1361 1404 1651 2959 3051 3439", "to_the_nearest_spectators_Å": ["H6–Cl(l) 2.31", "H3–Cl(l) 2.73", "H2–Cl(l) 2.93"], "structure_Å": "C1 0.00 0.00 1.54; H2 1.07 0.10 1.72; H3 -0.34 -1.04 1.67; H4 -0.70 -0.15 0.15; O5 -0.70 0.94 2.22; H6 -1.66 0.73 2.18; Rh(s) 0.52 0.66 -0.68; Cl(l) -3.71 -0.24 1.72; Cl(l) 0.52 -3.63 1.65; Cl(l) 2.25 2.78 1.83"}}, "doubts": ["The barrier to getting through the layer from the gas has no estimate here, and may be what limits this step."], "run_times": ["a search for a fragment's layers with the learned potential PET-MAD (90 atoms): 3,252 s on 16 vCPUs (AMD EPYC).", "anneals by molecular dynamics, and relaxations with a learned potential, and not DFT (78 atoms): 102 s on one shared H100.", "relaxations with a learned potential, and not DFT (78 atoms): 1 s on one shared H100.", "rev-vdW-DF2 relaxation of a slab in our DFT code, 4 runs (78 atoms): 85 to 139 s each on 16 vCPUs (AMD EPYC).", "rev-vdW-DF2 single point on a slab in our DFT code, with a search for lower electronic states, 3 runs (78 to 84 atoms): 26 to 336 s each on 16 vCPUs (AMD EPYC).", "a search for a fragment's poses with the learned potential PET-MAD (78 atoms): 266 s on 16 vCPUs (Intel Xeon).", "a search for a step's saddles with the learned potential PET-MAD, 2 runs (78 to 84 atoms): 730 to 825 s each on 16 vCPUs (AMD EPYC).", "a search for a fragment's poses among spectators with the learned potential PET-MAD (84 atoms): 523 s on 16 vCPUs (Intel Xeon).", "rev-vdW-DF2 search for a saddle and its ends in our DFT code, with the learned potential PET-MAD choosing the steps (84 atoms): 937 s on 16 vCPUs (AMD EPYC).", "r²SCAN+rVV10 single point on a slab in our DFT code, with a search for lower electronic states, 2 runs (78 to 84 atoms): 249 to 385 s each on 16 vCPUs (AMD EPYC, Intel Xeon).", "optB88-vdW single point on a slab in our DFT code, with a search for lower electronic states, 2 runs (78 to 84 atoms): 74 to 80 s each on 16 vCPUs (AMD EPYC).", "RPBE single point on a slab in our DFT code, with a search for lower electronic states, 2 runs (78 to 84 atoms): 60 s each on 16 vCPUs (AMD EPYC).", "rev-vdW-DF2 force constants of an adsorbate by finite differences in our DFT code (84 atoms): 1,222 s on 16 vCPUs (Intel Xeon)."]}